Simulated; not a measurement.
{"formula": "Au5Sb", "space_group": "C2/m", "property": "orbital make-up of the electronic states", "method": {"name": "r²SCAN, with Löwdin's projections of the states", "program": "our DFT code", "known_error": "In our tests on 61 crystals, our DFT code and VASP agreed within 0.05 eV on a centre and 1 point on a share nine times in ten, but another choice of orbitals often changes a share by 10 to 60% of itself, and typically moves a centre by 0.1 eV, or by 0.3 for an early metal's d and 0.7 for a metal's p."}, "notes": ["Our DFT code projects the states on free atoms' orbitals, made orthogonal by Löwdin's method, and our own script averages over energy, so counts and shares are approximate.", "A shell's centre is the mean energy of the middle 80% of its filled states, over all its element's atoms, and its marks are the means around their 10% and 90% points. Its count includes its share of the bonds, so a formally empty shell has one too.", "Energies are from the Fermi level, and states are counted down to −12 eV, or −17 for Sb 5s and Sb 5p. A shell may have gaps between its marks, so its centre is a mean and needn't be a level. Weight in a distant band can pull a mark far out, and the centre too.", "Densities of states are of both spins, and are converged to about 5%, except beside narrow peaks and in dips. Those at the Fermi level are averaged over about 0.1 eV, so beside a steep edge they take in its tail.", "These states are calculated without spin–orbit coupling, which would split Au 5d and Sb 5p."], "caution": "Some of these results are doubtful; see the notes after them.", "structure": {"cell": {"a": 5.115, "b": 8.868, "c": 5.137, "beta": 105.07}, "sites": [["Au", "2a", 0, 0, 0], ["Au", "4g", 0, 0.3287, 0], ["Au", "4h", 0, 0.1661, 0.5], ["Sb", "2d", 0, 0.5, 0.5]], "relaxed_in": "r²SCAN", "starting_structure": "a calculated one from the Alexandria database"}, "values": {"filled_shells": {"Au 5d": {"electrons_per_atom": 9.7, "centre_eV": -4.45, "lower_mark_eV": -6.3, "upper_mark_eV": -2.6}, "Sb 5s": {"electrons_per_atom": 1.9, "centre_eV": -9.4, "lower_mark_eV": -11.5, "upper_mark_eV": -2.0}, "Sb 5p": {"electrons_per_atom": 3.4, "centre_eV": -4.5, "lower_mark_eV": -7.5, "upper_mark_eV": -0.6}}, "states_at_the_fermi_level_per_eV_per_atom": 0.36, "mean_states_per_eV_per_atom_in_ranges_from_the_fermi_level": {"−1.5 to 0 eV": 0.33, "−0.3 to 0 eV": 0.39, "0 to 0.3 eV": 0.33, "0 to 1.5 eV": 0.3}, "shares_at_the_fermi_level_percent": {"Sb 5p": 30, "Au 5d": 25, "Sb 5s": 3, "the rest": 43}, "states_at_the_fermi_level_per_eV_per_atom_of_its_element": {"Au 5d": 0.11, "Sb 5s": 0.069, "Sb 5p": 0.65}}, "ground_state": {"method": "r²SCAN", "program": "our DFT code", "energy_above_hull_meV_per_atom": 102, "magnetic_order": "none"}, "notes_on_the_results": {"notes": ["Within 1.5 eV of the Fermi level the density of states, per eV and atom and averaged over about 0.1 eV, is highest (0.41) at the lower end of that range. Within 1.5 eV of the Fermi level it is lowest (0.26) at +0.70 eV.", "The rest of the states lies in shells that aren't named, such as most elements' outer s, or in no orbital, as between the atoms. At the Fermi level it is so large that the named shells are a poor description. Most metals' empty p shells aren't projected on, so their neighbours' counts and shares take in part of that weight.", "The remaining notes are on the crystal's structure and ground state.", "Another structure of this formula, one from Alexandria in space group P-62m, lies 19 meV per atom below the crystal."]}, "run_times": {"this_property": ["Our DFT code, r²SCAN single point with density of states (6 atoms, 448 k-points, 2,925-point k-mesh for the density of states): 56 s on 16 vCPUs (Intel Xeon)."]}}